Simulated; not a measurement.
{"formula": "CsSe2", "space_group": "C2/c", "property": "Bader charges", "method": {"name": "r²SCAN+rVV10, with Bader's analysis of the density", "program": "our DFT code", "known_error": "In our tests on over 100 crystals, our DFT code's and VASP's mean charges of an element differed by 0.01 e in the median, and by about 0.3 e at most, in perchlorates, where our DFT code's match a calculation with all the electrons."}, "notes": ["A Bader charge is not an oxidation state: in a salt it's usually smaller, and in an alloy it also counts how the atoms share the space.", "Our own script averages the atoms' charges, and gives any maximum of the density on a bond between two like atoms of a non-metal or metalloid to those atoms.", "Electrons between the atoms, as in an electride, count as an atom's unless the density has a maximum there."], "values": {"mean_charges_e": {"Cs": 0.8, "Se": -0.4}, "mean_basin_volumes_Å3": {"Cs": 38.0, "Se": 33.8}}, "structure": {"cell": {"a": 7.104, "b": 7.102, "c": 8.805, "beta": 108.15}, "sites": [["Cs", "4e", 0, 0.0888, 0.25], ["Se", "8f", 0.0656, 0.4223, 0.9066]], "relaxed_in": "r²SCAN+rVV10", "starting_structure": "a calculated one from the Alexandria database"}, "ground_state": {"method": "r²SCAN+rVV10", "program": "our DFT code", "energy_above_hull_meV_per_atom": 10, "magnetic_order": "none"}, "run_times": {"this_property": ["Our DFT code, r²SCAN+rVV10 single point with Bader charges (6 atoms, 432 k-points): 10 s on 16 vCPUs (AMD EPYC)."]}}